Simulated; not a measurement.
{"formula": "BaAl(BO3)F2", "space_group": "P-62c", "property": "Seebeck coefficient against doping and temperature", "of": {"carriers": "electrons"}, "method": {"name": "Boltzmann equation at a constant relaxation time, on r²SCAN's bands with spin–orbit coupling", "program": "The DFT code and BoltzTraP2 26.3.1", "known_error": "In our only tests with gaps over 1 eV in r²SCAN, on three oxides and TiCoSb, whose gaps reach 2.2 eV, it fell short of all 14 measured coefficients, typically by a third. Our checks add no k-points between the lines that a note describes, so a value can occasionally be off by several times what they show, above all where many bands cross near an edge, as in a supercell."}, "notes": ["Each mass is that of one parabolic band with as many electrons and the same conductivity or Seebeck coefficient.", "The values without an axis are for grains of all orientations side by side.", "While one sign of carrier conducts, the coefficient depends on how the relaxation time changes with energy, and not on its length. The second set of values has scattering in proportion to the density of states, which in doped crystals missed measurements by more, nearly always falling short, and sometimes had the wrong sign.", "Doping only moves the Fermi level in the static crystal's bands, which is crude at 10²¹ per cm³. Phonon drag and polarons are left out, and whether the crystal can be so doped or so heated isn't calculated.", "The remaining notes are on the crystal's structure and ground state.", "The gap in r²SCAN is typically 20 to 30% too narrow, by our tests."], "caution": "Some of these results are doubtful; see the notes after them.", "values": {"net_doping_per_cm3": [1e+18, 1e+19, 1e+20, 1e+21], "seebeck_coefficient_microvolt_per_K": {"300 K": [-394, -204, -63, null], "600 K": [-483, -288, -116, null], "900 K": [-538, -341, -160, null]}, "seebeck_coefficient_with_scattering_by_density_of_states_microvolt_per_K": {"300 K": [-349, -164, -39, null], "600 K": [-436, -242, -80, null], "900 K": [-487, -291, -113, null]}, "seebeck_coefficient_by_axis_microvolt_per_K": {"a": {"300 K": [-394, -204, -63, null], "600 K": [-483, -288, -116, null], "900 K": [-537, -341, -159, null]}, "c": {"300 K": [-394, -204, -63, null], "600 K": [-484, -288, -117, null], "900 K": [-538, -342, -160, null]}}, "conductivity_over_relaxation_time_1e18_per_ohm_m_s": {"300 K": [0.06, 0.6, 5.7, null], "600 K": [0.059, 0.58, 5.6, null], "900 K": [0.057, 0.56, 5.4, null]}, "conductivity_over_relaxation_time_by_axis_1e18_per_ohm_m_s": {"a": {"300 K": [0.06, 0.6, 5.7, null], "600 K": [0.059, 0.58, 5.6, null], "900 K": [0.056, 0.56, 5.4, null]}, "c": {"300 K": [0.06, 0.6, 5.8, null], "600 K": [0.059, 0.59, 5.7, null], "900 K": [0.057, 0.57, 5.5, null]}}, "fermi_level_above_the_conduction_band_bottom_eV": {"300 K": [-0.05, 0.02, 0.16, null], "600 K": [-0.16, -0.04, 0.15, null], "900 K": [-0.29, -0.11, 0.12, null]}, "conductivity_mass_in_electron_masses": {"300 K": [0.47, 0.47, 0.49, null], "600 K": [0.48, 0.48, 0.5, null], "900 K": [0.5, 0.5, 0.52, null]}, "seebeck_mass_in_electron_masses": {"300 K": [0.46, 0.46, 0.46, null], "600 K": [0.46, 0.46, 0.47, null], "900 K": [0.47, 0.47, 0.48, null]}, "highest_power_factor_over_relaxation_time_1e10_W_per_m_K2_s": {"300 K": 2.8, "600 K": 7.7, "900 K": 16}, "doping_at_that_power_factor_per_cm3": {"300 K": 3e+19, "600 K": 7e+19, "900 K": 8e+20}, "seebeck_coefficient_at_that_power_factor_microvolt_per_K": {"300 K": -130, "600 K": -136, "900 K": -72}, "with_a_coefficient_of_at_least_100_microvolt_per_K": {"highest_power_factor_over_relaxation_time_1e10_W_per_m_K2_s": {"900 K": 14}, "doping_at_that_power_factor_per_cm3": {"900 K": 2e+20}, "seebeck_coefficient_at_that_power_factor_microvolt_per_K": {"900 K": -128}}, "gap_of_these_bands_eV": 7.2}, "structure": {"cell": {"a": 4.887, "c": 9.372}, "sites": [["Ba", "2a", 0, 0, 0], ["Al", "2c", "1/3", "2/3", 0.25], ["B", "2d", "2/3", "1/3", 0.25], ["O", "6h", 0.3829, 0.0555, 0.25], ["F", "4f", "1/3", "2/3", 0.0538]], "relaxed_in": "r²SCAN", "starting_structure": "a calculated one from the Materials Project"}, "ground_state": {"method": "r²SCAN", "program": "dft", "energy_above_hull_meV_per_atom": 0, "magnetic_order": "none"}, "notes_on_the_results": {"notes": ["The bands have a gap of 7.20 eV, against a gap of 7.21 eV without spin–orbit coupling.", "Within 0.3 eV of their bottom, the conduction bands have minima at Γ (one valley).", "The sums count the calculated bands' states within 1.2 eV of the band edges, with BoltzTraP2's limit on the Fermi function's argument (fd._FD_XMAX) set to 60. For the second set, our script finds the mean squared velocity at each energy in bins of 0.005 meV, on up to eight randomly shifted k-meshes.", "BoltzTraP2 interpolated the bands from 216 k-points that symmetry leaves distinct, and misses further points near the edges by about 1 meV. The crystal's lattice planes lie up to 9.4 Å apart, so each k-point near a band edge was put on a line of 16 across the zone, at right angles to those planes. As a check, the sums were repeated with lines of half as many, and with a Fourier series that is smoother from one line to the next, each time with other random shifts. That changes the given tables of Seebeck coefficients and conductivities by 2% or less, with a coefficient's size taken as at least 86 μV/K and at most 500.", "A null Seebeck coefficient at one doping is where the Fermi level would lie over 0.5 eV beyond the gap, which wasn't calculated.", "The highest power factor is sought among the dopings of 10¹⁷ to 10²¹ per cm³ that give the coefficient the carriers' own sign, and leave the Fermi level within 0.5 eV of the gap. At 900 K it is still rising at one of those limits. At 900 K its coefficient is under 100 μV/K in size, so the carriers' own conduction of heat would leave a poor thermoelectric."]}, "run_times": {"this_property": ["r²SCAN+SOC single point with band energies, 3 runs (16 atoms, 75 k-points): from 9 s (bands at 3 k-points) to 45 s (bands at 75 k-points) on 16 vCPUs (AMD EPYC), summing to 68 s.", "r²SCAN+SOC single point with band energies (16 atoms, 75 k-points, bands at 150 k-points): 3.7 min on 16 vCPUs (Intel Xeon).", "BoltzTraP2, band interpolation and Boltzmann transport, 3 runs (16 atoms, 28 bands): from 34 s (128 irreducible k-points) to 41 s (216 irreducible k-points) on 4 vCPUs (AMD EPYC), summing to 1.8 min.", "BoltzTraP2, band interpolation and search for valleys (16 atoms, 28 bands, 72 irreducible k-points): 3 s on 4 vCPUs (AMD EPYC).", "Together these used 84 vCPU-minutes."]}}